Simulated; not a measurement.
{"formula": "CaMn(CO3)2", "space_group": "R-3", "property": "lattice thermal conductivity", "of": {"temperature_K": 300}, "method": {"name": "the phonons' Boltzmann equation with three-phonon, four-phonon and isotope scattering but none by spins, and wave-like tunnelling between branches, on forces from r²SCAN+U", "program": "The DFT code, phono3py 4.13 and FourPhonon 1.3, with our own scripts for the force constants", "known_error": "In our test of r²SCAN near 300 K on 44 crystals that are bonded in three dimensions, it lay typically 13% above single crystals' measured values and 50% above polycrystals', and one in ten was off by a factor of 2. None of those was a metal or a magnet, or held hydrogen."}, "notes": ["The crystal is taken as perfectly ordered, and any mixing of its elements on one kind of site, as in a solid solution, would usually lower the conductivity, and greatly if their masses differ widely.", "The conductivity is a mean over directions, for the perfect lattice as it is at 0 K, whether or not that survives to this temperature.", "The force constants were fitted to the forces in 70 randomly displaced supercells, with Born charges found by perturbation theory with PBEsol+U, on the crystal as relaxed in that, with a U of 3.9 eV on Mn.", "The strongest bonds set the cubic forces' share, which says little of a loosely held atom.", "The carriers' medians are weighted by the heat that each mode carries, and that of the free path needn't be the product of the other two. These medians follow whichever modes still carry the heat, so more scattering can raise them.", "Branches are counted from the lowest at each wavevector.", "The phonons' mesh has 1,089 wavevectors, and a listed mode's share of the heat is that of all its equivalent wavevectors together. The modes nearest Γ also stand for the longer waves that the mesh misses, so their shares, and those of the lowest frequencies, depend on the mesh. The four-phonon rates are sampled at random, so the lifetime and share of a mode that is scattered mostly that way can be far off.", "Tunnelling between branches is in the conductivity, and is left out of the shares of the heat and of the medians.", "The grains' walls are taken to scatter every phonon. The values by axis within one grain have the bulk crystal's tunnelling.", "The heat capacity and the diffusivity too are the vibrations' alone.", "Wavevectors q are in the reciprocal axes of the conventional cell.", "The remaining notes are on the crystal's structure and ground state.", "In our tests on oxides of divalent Mn or Ni, the gap in r²SCAN with a U was mostly too narrow, by up to 1.8 eV.", "r²SCAN+U can choose the wrong magnetic order, or give one to a crystal that really has none."], "values": {"conductivity_W_per_m_K": 4.7, "conductivity_by_axis_W_per_m_K": {"a": 4.8, "b": 4.8, "c": 4.3}, "isotopically_pure_conductivity_W_per_m_K": 4.7, "conductivity_in_100_nm_grains_W_per_m_K": 3.7, "conductivity_by_axis_within_one_100_nm_grain_W_per_m_K": {"a": 3.9, "b": 3.9, "c": 3.3}, "frequency_below_which_heat_is_carried_in_100_nm_grains_cm-1": {"50%": 93, "90%": 216}, "percent_of_heat_by_the_lowest_three_branches_in_100_nm_grains": 66, "lattice_thermal_diffusivity_mm2_per_s": 2.0, "isochoric_heat_capacity_MJ_per_m3_K": 2.34, "heat_carriers": {"median_free_path_nm": 14, "median_speed_km_per_s": 3.3, "median_lifetime_ps": 3.7, "percent_of_heat_capacity_that_carries_half_the_heat": 1.5}, "frequency_below_which_heat_is_carried_cm-1": {"50%": 79, "90%": 202}, "percent_of_heat_by_frequency_cm-1": {"0 to 25": 4, "25 to 50": 20, "50 to 75": 24, "75 to 100": 16, "100 to 125": 9, "125 to 150": 7, "150 to 175": 5, "175 to 200": 5, "200 to 225": 3, "225 to 250": 2, "over 250": 5}, "percent_of_heat_by_branch": {"1": 23, "2": 27, "3": 24, "4": 3, "5": 3, "6": 3, "7 to 30": 17}, "modes_that_carry_the_most_heat": [{"branch": 3, "at": "q = (1/11, 0, 0)", "equivalent_wavevectors": 6, "frequency_cm-1": 54, "speed_km_per_s": 7.5, "lifetime_ps": 11, "percent_of_heat": 5.2}, {"branch": 2, "at": "q = (1/11, 0, 0)", "equivalent_wavevectors": 6, "frequency_cm-1": 30, "speed_km_per_s": 4.7, "lifetime_ps": 26, "percent_of_heat": 4.8}, {"branch": 3, "at": "q = (0, 0, 1/3)", "equivalent_wavevectors": 2, "frequency_cm-1": 39, "speed_km_per_s": 5.7, "lifetime_ps": 39, "percent_of_heat": 3.8}, {"branch": 3, "at": "q = (0, 1/11, 1/3)", "equivalent_wavevectors": 6, "frequency_cm-1": 61, "speed_km_per_s": 6.1, "lifetime_ps": 8.9, "percent_of_heat": 2.5}, {"branch": 2, "at": "q = (1/11, 0, 1/3)", "equivalent_wavevectors": 6, "frequency_cm-1": 31, "speed_km_per_s": 3.3, "lifetime_ps": 29, "percent_of_heat": 2.4}, {"branch": 1, "at": "q = (1/11, 0, 0)", "equivalent_wavevectors": 6, "frequency_cm-1": 23, "speed_km_per_s": 3.7, "lifetime_ps": 18, "percent_of_heat": 2.1}, {"branch": 1, "at": "q = (0, 1/11, 1/3)", "equivalent_wavevectors": 6, "frequency_cm-1": 34, "speed_km_per_s": 3.8, "lifetime_ps": 19, "percent_of_heat": 2.0}, {"branch": 1, "at": "q = (1/11, 0, 1/3)", "equivalent_wavevectors": 6, "frequency_cm-1": 28, "speed_km_per_s": 3.1, "lifetime_ps": 23, "percent_of_heat": 1.7}], "heat_capacity_weighted_anharmonic_linewidth_percent_of_frequency": 2.5, "cubic_forces_at_classical_thermal_displacements_percent_of_harmonic": 13, "four_phonon_percent_of_heat_carrying_phonons_scattering": 19, "tunnelling_percent_of_conductivity": 9}, "structure": {"cell": {"a": 4.891, "c": 16.289}, "sites": [["Ca", "3a", 0, 0, 0], ["Mn", "3b", 0, 0, 0.5], ["C", "6c", 0, 0, 0.2454], ["O", "18f", 0.0195, 0.2722, 0.2462]], "relaxed_in": "r²SCAN+U (U = 1.7 eV on Mn)", "starting_structure": "a calculated one from the Open Quantum Materials Database"}, "ground_state": {"method": "r²SCAN+U", "program": "dft", "energy_above_hull_meV_per_atom": 0, "magnetic_order": "antiferromagnetic"}, "notes_on_the_results": {"notes": ["The forces are those of the antiferromagnetic state that was calculated, at 0 K. Its spins then have less symmetry than the crystal, so the fit averages the force constants over their domains, and misses the harmonic forces by 0.6%. Heat that the spins carry is left out, and so is their scattering of phonons. That scattering would lower the lattice's part, above all where the spins are disordered. In our test at 300 K, MnF₂, MnO and MnTe, and NiO and Fe₂O₃ with a U, came out at 0.7 to 1.4 times their measured conductivities, but Cr₂O₃ at 3.4 times.", "The conductivity would be 25% higher without four-phonon scattering, and 1% higher in the relaxation-time approximation.", "Our own correction for the longest sound waves, which phono3py's mesh samples poorly, gives 11% of the conductivity.", "Tunnelling isn't calculated again for the mean values without four-phonon scattering, with one isotope of each element and in grains, but is held at 0.44 W/(m K).", "By the fitted force constants, the lowest optical mode at Γ is 123 cm⁻¹, with 72% of its kinetic energy on O, 13% on Mn and 12% on Ca; and the lowest mode of the waves that double the cell, at q = (0, 1/2, 1), is 65 cm⁻¹, moving the atoms mostly perpendicular to c, with 37% of its kinetic energy on O, 31% on Mn and 28% on Ca.", "A separate calculation of its harmonic spectrum, by frozen waves, found no imaginary mode at its own wavevectors."]}, "run_times": {"this_property": ["Drawing of randomly displaced supercells: 2 s on 4 vCPUs (AMD EPYC).", "r²SCAN+U single point, 74 runs (spin-polarised): from 11 s (60 atoms, 4 k-points) to 43 s (100 atoms, 2×2×2 k-mesh) on 16 vCPUs (AMD EPYC), summing to 27 min.", "PBEsol+U single point (20 atoms, 40 k-points, spin-polarised): 12 s on 4 vCPUs (AMD EPYC).", "PBEsol+U single point (20 atoms, 168 k-points, spin-polarised): 11 s on 16 vCPUs (AMD EPYC).", "PBEsol+U relaxation (20 atoms, 40 k-points, spin-polarised, 5 steps): 11 s on 16 vCPUs (AMD EPYC).", "PBEsol+U single point with band energies, 2 runs (20 atoms, 168 k-points, spin-polarised): 13 s (bands at 52 k-points) and 29 s (bands at 187 k-points) on 16 vCPUs (AMD EPYC).", "PBEsol+U DFPT permittivity and Born charges with their ground state (20 atoms, 40 k-points, spin-polarised): 67 s on 16 vCPUs (AMD EPYC).", "phono3py and FourPhonon, phonon Boltzmann transport with three-phonon scattering and randomly sampled four-phonon processes, after a fit of force constants to given forces (10 atoms, 1,089 three-phonon q-points): 4.0 min on 16 vCPUs (AMD EPYC).", "Together these used 8.9 vCPU-hours."]}}